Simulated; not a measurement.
{"formula": "LaCuZr2N4", "space_group": "Cmcm", "property": "orbital make-up of the electronic states", "method": {"name": "r²SCAN, with Löwdin's projections of the states", "program": "our DFT code", "known_error": "In our tests on 61 crystals, our DFT code and VASP agreed within 0.05 eV on a centre and 1 point on a share nine times in ten, but another choice of orbitals often changes a share by 10 to 60% of itself, and typically moves a centre by 0.1 eV, or by 0.3 for an early metal's d and 0.7 for a metal's p."}, "notes": ["Our DFT code projects the states on free atoms' orbitals, made orthogonal by Löwdin's method, and our own script averages over energy, so counts and shares are approximate.", "A shell's centre is the mean energy of the middle 80% of its filled states, over all its element's atoms, and its marks are the means around their 10% and 90% points. Its count includes its share of the bonds, so a formally empty shell has one too.", "What a shell has below the lowest energy that is counted, as in the 2s bands of N, O and F, is left out, so its count can be short.", "Energies are from the valence-band top, and states are counted down to −12 eV. A shell may have gaps between its marks, so its centre is a mean and needn't be a level. Weight in a distant band can pull a mark far out, and the centre too.", "The shares of the highest filled and the lowest empty state are means over any states that are degenerate with them. Those within 0.3 eV can differ, since a flatter band nearby can outweigh that state.", "The rest of the states lies in shells that aren't named, such as most elements' outer s, or in no orbital, as between the atoms. Most metals' empty p shells aren't projected on, so their neighbours' counts and shares take in part of that weight.", "The d shell of La is wide enough to take in part of the neighbours' states, so its weight in the filled states can be too high.", "The f shell of La is empty in the free atom, so its count is mixed in from other states, and its weight in the filled states depends much on the projection.", "r²SCAN puts the empty f levels of La too low, so their share of the lowest empty states can be too high."], "caution": "The crystal's structure or ground state is in some doubt; see the notes after the results.", "structure": {"cell": {"a": 3.328, "b": 11.035, "c": 11.243}, "sites": [["La", "4c", 0, 0.1023, 0.25], ["Cu", "4c", 0, 0.838, 0.25], ["Zr", "8f", 0, 0.3655, 0.0555], ["N", "4a", 0, 0, 0], ["N", "4c", 0, 0.4424, 0.25], ["N", "8f", 0, 0.264, 0.6066]], "relaxed_in": "r²SCAN", "starting_structure": "a calculated one from the Alexandria database"}, "values": {"filled_shells": {"La 5d": {"electrons_per_atom": 1.5, "centre_eV": -3.32, "lower_mark_eV": -5.3, "upper_mark_eV": -1.1}, "La 4f": {"electrons_per_atom": 0.3, "centre_eV": -2.14, "lower_mark_eV": -4.6, "upper_mark_eV": -0.6}, "Cu 3d": {"electrons_per_atom": 9.4, "centre_eV": -2.96, "lower_mark_eV": -4.8, "upper_mark_eV": -1.0}, "Zr 4d": {"electrons_per_atom": 2.1, "centre_eV": -3.65, "lower_mark_eV": -5.4, "upper_mark_eV": -1.6}, "N 2p": {"electrons_per_atom": 4.2, "centre_eV": -3.33, "lower_mark_eV": -5.2, "upper_mark_eV": -1.1}}, "shares_within_0.3_eV_of_the_valence_band_top_percent": {"N 2p": 57, "Cu 3d": 30, "Zr 4d": 4, "La 5d": 3, "La 4f": 2, "the rest": 3}, "shares_within_0.3_eV_of_the_conduction_band_bottom_percent": {"Zr 4d": 55, "N 2p": 20, "Cu 3d": 9, "La 5d": 6, "La 4f": 6, "the rest": 4}, "shares_of_the_highest_filled_state_percent": {"N 2p": 62, "Cu 3d": 30, "La 5d": 4, "La 4f": 2, "the rest": 2}, "shares_of_the_lowest_empty_state_percent": {"Zr 4d": 56, "N 2p": 20, "Cu 3d": 9, "La 4f": 7, "La 5d": 3, "the rest": 5}}, "ground_state": {"method": "r²SCAN", "program": "our DFT code", "energy_above_hull_meV_per_atom": 0, "magnetic_order": "none"}, "notes_on_the_results": {"notes": ["The remaining notes are on the crystal's structure and ground state.", "In r²SCAN, a gap as narrow as this crystal's is often half the real one, or less."]}, "run_times": {"this_property": ["Our DFT code, r²SCAN single point with density of states (16 atoms, 243 k-points, 1,445-point k-mesh for the density of states): 44 s on 16 vCPUs (AMD EPYC)."]}}